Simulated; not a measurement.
{"formula": "Ta2S", "space_group": "Pbcm", "property": "lattice thermal conductivity", "of": {"temperature_K": 300}, "method": {"name": "the phonons' Boltzmann equation with three-phonon, four-phonon and isotope scattering but none by electrons, and wave-like tunnelling between branches, on forces from r²SCAN", "program": "The DFT code, phono3py 4.13 and FourPhonon 1.3, with our own scripts for the force constants", "known_error": "In our test on six metals, against the lattice's part in published calculations that have the electrons' scattering, three came within 15% and three were about 2 to 4 times too high, and four carbides and nitrides that we checked for their high values were 4 to 9 times too high."}, "notes": ["The conductivity is a mean over directions, for the perfect lattice as it is at 0 K, whether or not that survives to this temperature.", "The force constants were fitted to the forces in 40 randomly displaced supercells, without the long-range forces of Born charges, which need a gap.", "In r²SCAN the crystal has no gap, or one of under 0.1 eV. Heat that electrons carry, which is most of a good metal's, is left out, and so is their scattering of phonons. In our test, InAs, InSb and black phosphorus, whose calculated gaps are under 0.1 eV, came within 13% of their measured conductivities. Cu, TiC and θ-TaN came within 15% of the lattice's part in published calculations that have that scattering, but W was 4 times as high. Al was about 2 to 3.5 times as high as published even without it. TiN, HfN, TaC and NbC, which were checked for their high values, were 4 to 9 times as high as published lattice parts.", "The strongest bonds set the cubic forces' share, which says little of a loosely held atom.", "The carriers' medians are weighted by the heat that each mode carries, and that of the free path needn't be the product of the other two. These medians follow whichever modes still carry the heat, so more scattering can raise them.", "The carriers' speed along a direction is only its part that way, and the figures that name no direction are of the mean.", "Branches are counted from the lowest at each wavevector.", "The phonons' mesh has 105 wavevectors, and a listed mode's share of the heat is that of all its equivalent wavevectors together. The modes nearest Γ also stand for the longer waves that the mesh misses, so their shares, and those of the lowest frequencies, depend on the mesh.", "Tunnelling between branches is in the conductivity, and is left out of the shares of the heat and of the medians.", "The grains' walls are taken to scatter every phonon. The values by axis within one grain have the bulk crystal's tunnelling.", "An element's sites are numbered in the order in which the structure lists them.", "The heat capacity and the diffusivity too are the vibrations' alone.", "The supercells' electrons are smeared by 0.2 eV, which weakens any anomaly that comes from the Fermi surface.", "Wavevectors q are in the reciprocal axes of the conventional cell.", "The values leave out spin–orbit coupling."], "caution": "Some of these results are doubtful; see the notes after them.", "values": {"conductivity_W_per_m_K": 8.1, "conductivity_by_axis_W_per_m_K": {"a": 8.4, "b": 12, "c": 4.1}, "isotopically_pure_conductivity_W_per_m_K": 8.2, "conductivity_in_100_nm_grains_W_per_m_K": 4.9, "conductivity_by_axis_within_one_100_nm_grain_W_per_m_K": {"a": 4.8, "b": 7.3, "c": 2.6}, "frequency_below_which_heat_is_carried_in_100_nm_grains_cm-1": {"50%": 72, "90%": 176}, "percent_of_heat_by_the_lowest_three_branches_in_100_nm_grains": 32, "lattice_thermal_diffusivity_mm2_per_s": 3.8, "isochoric_heat_capacity_MJ_per_m3_K": 2.16, "heat_carriers": {"median_free_path_nm": 54, "median_speed_km_per_s": 2.1, "median_lifetime_ps": 27, "percent_of_heat_capacity_that_carries_half_the_heat": 1.6}, "heat_carriers_along_the_best_direction": {"median_speed_km_per_s": 1.6, "median_lifetime_ps": 25, "percent_of_heat_capacity_that_carries_half_the_heat": 1.5}, "heat_carriers_along_the_worst_direction": {"median_speed_km_per_s": 1.3, "median_lifetime_ps": 29, "percent_of_heat_capacity_that_carries_half_the_heat": 0.65}, "frequency_below_which_heat_is_carried_cm-1": {"50%": 56, "90%": 153}, "percent_of_heat_by_frequency_cm-1": {"0 to 40": 28, "40 to 60": 24, "60 to 80": 19, "80 to 100": 9, "100 to 120": 5, "120 to 140": 3, "140 to 160": 2, "160 to 180": 3, "180 to 200": 1, "over 200": 5}, "percent_of_heat_by_branch": {"1": 15, "2": 19, "3": 11, "4": 6, "5": 15, "6": 5, "7 to 108": 30}, "modes_that_carry_the_most_heat": [{"branch": 3, "at": "q = (0, 1/7, 0)", "equivalent_wavevectors": 2, "frequency_cm-1": 37, "speed_km_per_s": 4.2, "lifetime_ps": 73, "percent_of_heat": 3.8}, {"branch": 5, "at": "q = (1/5, 1/7, 0)", "equivalent_wavevectors": 4, "frequency_cm-1": 56, "speed_km_per_s": 3.9, "lifetime_ps": 38, "percent_of_heat": 2.9}, {"branch": 5, "at": "q = (1/5, 1/7, 1/3)", "equivalent_wavevectors": 8, "frequency_cm-1": 61, "speed_km_per_s": 3.5, "lifetime_ps": 25, "percent_of_heat": 2.8}, {"branch": 2, "at": "q = (0, 1/7, 0)", "equivalent_wavevectors": 2, "frequency_cm-1": 21, "speed_km_per_s": 2.4, "lifetime_ps": 150, "percent_of_heat": 2.6}, {"branch": 2, "at": "q = (1/5, 0, 0)", "equivalent_wavevectors": 2, "frequency_cm-1": 22, "speed_km_per_s": 2.4, "lifetime_ps": 130, "percent_of_heat": 2.4}, {"branch": 5, "at": "q = (1/5, 0, 1/3)", "equivalent_wavevectors": 4, "frequency_cm-1": 51, "speed_km_per_s": 4.0, "lifetime_ps": 30, "percent_of_heat": 2.4}, {"branch": 5, "at": "q = (0, 1/7, 1/3)", "equivalent_wavevectors": 4, "frequency_cm-1": 47, "speed_km_per_s": 3.5, "lifetime_ps": 39, "percent_of_heat": 2.4}, {"branch": 2, "at": "q = (1/5, 1/7, 0)", "equivalent_wavevectors": 4, "frequency_cm-1": 34, "speed_km_per_s": 2.6, "lifetime_ps": 60, "percent_of_heat": 2.2}], "heat_capacity_weighted_anharmonic_linewidth_percent_of_frequency": 0.56, "cubic_forces_at_classical_thermal_displacements_percent_of_harmonic": 13, "four_phonon_percent_of_heat_carrying_phonons_scattering": 3, "tunnelling_percent_of_conductivity": 2}, "structure": {"cell": {"a": 7.387, "b": 5.616, "c": 15.252}, "sites": [["Ta", "4d", 0.0088, 0.1329, 0.25], ["Ta", "4d", 0.3498, 0.8718, 0.25], ["Ta", "8e", 0.0956, 0.6045, 0.5908], ["Ta", "8e", 0.2822, 0.1043, 0.6544], ["S", "4c", 0.1778, 0.25, 0], ["S", "8e", 0.4126, 0.7334, 0.5982]], "relaxed_in": "r²SCAN", "starting_structure": "a measured one from the Crystallography Open Database"}, "ground_state": {"method": "r²SCAN", "program": "dft", "energy_above_hull_meV_per_atom": 27, "magnetic_order": "none"}, "notes_on_the_results": {"notes": ["Its phonons live so long that scattering by electrons, which is left out, may well dominate. So the conductivity may be several times too high, and fall too fast with temperature.", "The conductivity would be 3% higher without four-phonon scattering, and unchanged in the relaxation-time approximation.", "Our own correction for the longest sound waves, which phono3py's mesh samples poorly, gives 14% of the conductivity.", "By the fitted force constants, the lowest optical mode at Γ is 40 cm⁻¹, moving the atoms mostly along b, with 94% of its kinetic energy on Ta (40% on Ta4 and 23% on Ta2); and the lowest mode of the waves that double the cell, at q = (0, 0, 1/2), is 24 cm⁻¹, moving the atoms mostly along b, with 92% of its kinetic energy on Ta (33% on Ta4 and 28% on Ta3). Under 40 cm⁻¹ the fit can be off by tens of cm⁻¹, and can hide a weak instability.", "A separate calculation of its harmonic spectrum, by frozen waves, found no imaginary mode at its own wavevectors.", "The remaining notes are on the crystal's structure and ground state.", "An estimate puts this formula's other structure higher. It rests on a stored DFT result in the DFT code's r²SCAN+rVV10, shifted by a fit to the scale of the DFT code's r²SCAN. Only the shift depends on a structure that a learned potential relaxed."]}, "run_times": {"this_property": ["Drawing of randomly displaced supercells: 2 s on 4 vCPUs (AMD EPYC).", "r²SCAN single point, 44 runs: from 81 s (108 atoms, 12 k-points) to 9.2 min (180 atoms, 18 k-points) on 16 vCPUs (AMD EPYC), summing to 2.5 h.", "phono3py and FourPhonon, phonon Boltzmann transport with three-phonon scattering and randomly sampled four-phonon processes, after a fit of force constants to given forces (36 atoms, 105 three-phonon q-points): 5.0 min on 16 vCPUs (AMD EPYC).", "Together these used 41 vCPU-hours."]}}